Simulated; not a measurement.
{"formula": "Cs3Na(CO3)2", "space_group": "P-3m1", "property": "orbital make-up of the electronic states", "method": {"name": "r²SCAN, with Löwdin's projections of the states", "program": "our DFT code", "known_error": "In our tests on 61 crystals, our DFT code and VASP agreed within 0.05 eV on a centre and 1 point on a share nine times in ten, but another choice of orbitals often changes a share by 10 to 60% of itself, and typically moves a centre by 0.1 eV, or by 0.3 for an early metal's d and 0.7 for a metal's p."}, "notes": ["Our DFT code projects the states on free atoms' orbitals, made orthogonal by Löwdin's method, and our own script averages over energy, so counts and shares are approximate.", "A shell's centre is the mean energy of the middle 80% of its filled states, over all its element's atoms, and its marks are the means around their 10% and 90% points. Its count includes its share of the bonds, so a formally empty shell has one too.", "What a shell has below the lowest energy that is counted, as in the 2s bands of N, O and F, is left out, so its count can be short.", "Energies are from the valence-band top, and states are counted down to −12 eV, or −17 for Cs 5p. A shell may have gaps between its marks, so its centre is a mean and needn't be a level. Weight in a distant band can pull a mark far out, and the centre too.", "The shares of the highest filled and the lowest empty state are means over any states that are degenerate with them. Those within 0.3 eV can differ, since a flatter band nearby can outweigh that state.", "The empty d shell of Cs isn't projected on, so the other atoms' shares take in part of that weight.", "These states are calculated without spin–orbit coupling, which would split Cs 5p.", "The remaining notes are on the crystal's structure and ground state.", "The gap in r²SCAN is typically 20 to 30% too narrow, by our tests."], "caution": "Some of these results are doubtful; see the notes after them.", "structure": {"cell": {"a": 6.001, "c": 7.125}, "sites": [["Cs", "1a", 0, 0, 0], ["Cs", "2d", "1/3", "2/3", 0.2674], ["Na", "1b", 0, 0, 0.5], ["C", "2d", "1/3", "2/3", 0.7059], ["O", "6i", 0.2087, 0.7913, 0.705]], "relaxed_in": "r²SCAN", "starting_structure": "a calculated one from the Alexandria database"}, "values": {"filled_shells": {"Cs 5p": {"electrons_per_atom": 5.9, "centre_eV": -7.24, "lower_mark_eV": -8.2, "upper_mark_eV": -5.9}, "C 2p": {"electrons_per_atom": 1.4, "centre_eV": -5.63, "lower_mark_eV": -7.2, "upper_mark_eV": -5.2}, "O 2p": {"electrons_per_atom": 4.9, "centre_eV": -2.81, "lower_mark_eV": -6.9, "upper_mark_eV": -0.5}}, "shares_within_0.3_eV_of_the_valence_band_top_percent": {"O 2p": 97, "the rest": 3}, "shares_within_0.3_eV_of_the_conduction_band_bottom_percent": {"O 2p": 1, "the rest": 99}, "shares_of_the_highest_filled_state_percent": {"O 2p": 99, "the rest": 1}, "shares_of_the_lowest_empty_state_percent": {"the rest": 100}}, "ground_state": {"method": "r²SCAN", "program": "our DFT code", "energy_above_hull_meV_per_atom": 40, "magnetic_order": "none"}, "notes_on_the_results": {"notes": ["The highest energy at which Cs 5p holds most of the states is −6.56 eV, and the next band begins 0.45 eV above that.", "The rest of the states lies in shells that aren't named, such as most elements' outer s, or in no orbital, as between the atoms. At the conduction-band bottom it is so large that the named shells are a poor description. Most metals' empty p shells aren't projected on, so their neighbours' counts and shares take in part of that weight."]}, "run_times": {"this_property": ["Our DFT code, r²SCAN single point with density of states (12 atoms, 100 k-points, 968-point k-mesh for the density of states): 14 s on 16 vCPUs (Intel Xeon)."]}}